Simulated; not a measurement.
{"formula": "CaPd2Zn4", "space_group": "P4_2/mnm", "property": "relaxed structure and formation energy", "method": {"name": "r²SCAN", "program": "dft", "known_error": "On alloys and other crystals with few anions or none in our tests, it missed measured formation enthalpies by 0.05 eV per atom and volumes by 1.5% on average. Its competing phases and elements may have used any of our builds. Put on one zero, their energies agreed within 0.13 meV per atom in nine of ten, but about one magnetic run in fifty ended in another state."}, "notes": ["A learned potential took the relaxation's first steps, and DFT finished it. No distortion of lower symmetry was looked for, except any that an order of spins or orbitals brings, so the crystal may be unstable against one.", "The hull is built from a list of measured and predicted phases of these elements, in the same method. Most of those were relaxed by a learned potential and then loosely by DFT, which in a few left the potential's cell as it was.", "In our tests the cohesive energies of 22 transition metals missed by 0.4 eV per atom on average, and a compound carries its elements' errors in proportion.", "The states at the Fermi level are averaged over about 0.1 eV.", "The formation energy is relative to fcc Ca, fcc Pd (ferromagnetic in r²SCAN, unlike the real metal; the moments lower that metal by about 10 meV per Pd atom) and hcp Zn.", "Our list of phases has no other structure of this formula, so none was compared."], "structure": {"cell": {"a": 7.46, "c": 4.226}, "sites": [["Ca", "2a", 0, 0, 0], ["Pd", "4f", 0.2753, 0.2753, 0], ["Zn", "8i", 0.1431, 0.5974, 0]], "relaxed_in": "r²SCAN", "before_relaxation": {"source": "a calculated one from the Alexandria database", "space_group": "P4_2/mnm", "cell": {"a": 7.559, "c": 4.283}, "sites": [["Ca", "2a", 0, 0, 0], ["Pd", "4f", 0.2782, 0.2782, 0], ["Zn", "8i", 0.145, 0.5976, 0]]}}, "values": {"formation_energy_eV_per_atom": -0.514, "energy_above_hull_meV_per_atom": 17, "cohesive_energy_eV_per_atom": 2.82, "band_gap_eV": 0.0, "states_at_fermi_level_per_eV_per_atom": 0.31, "unenhanced_sommerfeld_coefficient_mJ_per_K2_per_mol_of_atoms": 0.73, "density_g_per_cm3": 7.27, "volume_Å3_per_atom": 16.8, "magnetic_order": "none", "dimensions_of_bonding": 3, "is_polar": false, "nearest_neighbours_Å": {"Pd–Zn": 2.57, "Ca–Pd": 2.9}, "neighbours": {"Ca": "6 Pd (2 at 2.90 and 4 at 3.18 Å) and 12 Zn (4 at 3.19 and 8 at 3.48 Å)", "Pd": "6 Zn (4 at 2.57 and 2 at 2.60 Å) and 3 Ca (1 at 2.90 and 2 at 3.18 Å)", "Zn": "3 Pd (2 at 2.57 and 1 at 2.60 Å), 6 Zn (1 at 2.58, 1 at 2.74 and 4 at 2.79 Å) and 3 Ca (1 at 3.19 and 2 at 3.48 Å) [1 more Pd at 3.26 Å]"}, "lowest_mixture_of_other_formulas": [{"formula": "CaPd2Zn3", "space_group": "P6/mmm", "share_of_atoms": 0.612, "formation_energy_eV_per_atom": -0.596, "structure_is_by_analogy": true}, {"formula": "Ca2Pd4Zn13", "space_group": "R3m", "share_of_atoms": 0.388, "formation_energy_eV_per_atom": -0.43, "structure_is_from": "our own calculations"}], "energy_above_that_mixture_meV_per_atom": 17}, "notes_on_the_results": {"notes": ["The relaxed crystal is itself among the listed phases, one from Alexandria.", "No lower state came from starting with parallel spins."]}, "run_times": {"relaxation_and_ground_state": ["The learned potential PET-MAD, first guess at the structure, which DFT may not use (14 atoms): 10 s on 4 vCPUs (AMD EPYC).", "r²SCAN single point, 5 runs (14 atoms): from 13 s (160 k-points, light settings) to 26 s (384 k-points) on 4 vCPUs (AMD EPYC), summing to 1.7 min.", "r²SCAN relaxation (14 atoms, 160 k-points, 6 steps): 10 s on 16 vCPUs (AMD EPYC).", "r²SCAN single point with band energies (14 atoms, 180 k-points, bands at 118 k-points): 14 s on 16 vCPUs (AMD EPYC).", "Together these used 14 vCPU-minutes."]}}